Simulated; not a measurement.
{"formula": "BaRh6As4", "space_group": "P-6m2", "property": "orbital make-up of the electronic states", "method": {"name": "r²SCAN, with Löwdin's projections of the states", "program": "our DFT code", "known_error": "In our tests on 61 crystals, our DFT code and VASP agreed within 0.05 eV on a centre and 1 point on a share nine times in ten, but another choice of orbitals often changes a share by 10 to 60% of itself, and typically moves a centre by 0.1 eV, or by 0.3 for an early metal's d and 0.7 for a metal's p."}, "notes": ["Our DFT code projects the states on free atoms' orbitals, made orthogonal by Löwdin's method, and our own script averages over energy, so counts and shares are approximate.", "A shell's centre is the mean energy of the middle 80% of its filled states, over all its element's atoms, and its marks are the means around their 10% and 90% points. Its count includes its share of the bonds, so a formally empty shell has one too.", "Energies are from the Fermi level, and states are counted down to −12 eV, or −17 for Ba 5p, As 4s and As 4p. A shell may have gaps between its marks, so its centre is a mean and needn't be a level. Weight in a distant band can pull a mark far out, and the centre too.", "Densities of states are of both spins, and are converged to about 5%, except beside narrow peaks and in dips. Those at the Fermi level are averaged over about 0.1 eV, so beside a steep edge they take in its tail.", "The rest of the states lies in shells that aren't named, such as most elements' outer s, or in no orbital, as between the atoms. Most metals' empty p shells aren't projected on, so their neighbours' counts and shares take in part of that weight.", "The empty d shell of Ba is projected on for the shares, and not for the counts.", "The d shell of Ba is wide enough to take in part of the neighbours' states, so its weight at the Fermi level can be too high.", "These states are calculated without spin–orbit coupling, which would split Ba 5p."], "structure": {"cell": {"a": 7.28, "c": 3.895}, "sites": [["Ba", "1a", 0, 0, 0], ["Rh", "3j", 0.5346, 0.4654, 0], ["Rh", "3k", 0.2042, 0.7958, 0.5], ["As", "1c", "1/3", "2/3", 0], ["As", "3k", 0.8054, 0.1946, 0.5]], "relaxed_in": "r²SCAN", "starting_structure": "a calculated one from the Open Quantum Materials Database"}, "values": {"filled_shells": {"Ba 5p": {"electrons_per_atom": 5.9, "centre_eV": -13.02, "lower_mark_eV": -14.1, "upper_mark_eV": -9.8}, "Rh 4d": {"electrons_per_atom": 8.3, "centre_eV": -2.83, "lower_mark_eV": -5.4, "upper_mark_eV": -1.1}, "As 4s": {"electrons_per_atom": 1.6, "centre_eV": -12.26, "lower_mark_eV": -13.9, "upper_mark_eV": -6.9}, "As 4p": {"electrons_per_atom": 3.5, "centre_eV": -4.87, "lower_mark_eV": -7.0, "upper_mark_eV": -1.7}}, "states_at_the_fermi_level_per_eV_per_atom": 0.49, "mean_states_per_eV_per_atom_in_ranges_from_the_fermi_level": {"−1.5 to 0 eV": 0.58, "−0.3 to 0 eV": 0.46, "0 to 0.3 eV": 0.48, "0 to 1.5 eV": 0.52}, "shares_at_the_fermi_level_percent": {"Rh 4d": 68, "As 4p": 21, "Ba 5d": 4, "As 4s": 2, "the rest": 5}, "states_at_the_fermi_level_per_eV_per_atom_of_its_element": {"Ba 5d": 0.23, "Rh 4d": 0.61, "As 4s": 0.028, "As 4p": 0.28}}, "ground_state": {"method": "r²SCAN", "program": "our DFT code", "energy_above_hull_meV_per_atom": 98, "magnetic_order": "none"}, "notes_on_the_results": {"notes": ["Within 1.5 eV of the Fermi level the density of states, per eV and atom and averaged over about 0.1 eV, is highest (1.46) at the lower end of that range. Within 1.5 eV of the Fermi level it is lowest (0.37) at +0.55 eV."]}, "run_times": {"this_property": ["Our DFT code, r²SCAN single point with density of states, 2 runs (11 atoms, 324 k-points, 2,057-point k-mesh for the density of states): 28 to 31 s each on 16 vCPUs (AMD EPYC).", "Of these, the runs added for the analysis of the shells (methods run: r²SCAN) used 7.5 vCPU-minutes.", "Of these, the runs added for the analysis of the Fermi level (methods run: r²SCAN) used 8.3 vCPU-minutes.", "A calculation may also rest on runs that weren't added for it."]}}